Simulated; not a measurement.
{"formula": "CaUP2", "space_group": "R-3m", "property": "magnetic ground state among collinear orders", "method": {"name": "r²SCAN", "program": "dft", "known_error": "On compounds of Ce, Yb and the actinides in our tests, it told rightly whether a magnet has a net moment or is an antiferromagnet in 29 of 41, and gave moments to 30 of 43 that have no magnetic order. Its competing phases and elements may have used any of our builds. Put on one zero, their energies agreed within 0.13 meV per atom in nine of ten, but about one magnetic run in fifty ended in another state."}, "notes": ["The moments are spins alone, and a site's is that within a sphere whose radius is about 0.4 of its atom's shortest bond.", "The values with spin–orbit coupling rest on a further run, with no atom moved and the spins started along c. All the others leave it out. A small change in an actinide's spin doesn't show that the coupling matters little.", "A partly filled 5f shell has several states in r²SCAN, and a calculation can end in one that is up to 0.1 eV per atom above the lowest, with another gap and another ranking of the magnetic orders. In our tests, r²SCAN's volumes for metals with moments on uranium ran from 4% too small to 7% too large.", "The moments on uranium are the spins alone, without the orbital moment, which opposes the spin and is usually as large or larger. The real moments on uranium, and their order, may be quite different, and in many such metals they vanish.", "DFT can miss strong correlation in the 5f bands of uranium, so the real states at the Fermi level may be quite different.", "r²SCAN can give a metal moments that are too large, or that the real one lacks, and can choose the wrong order."], "caution": "Some of these results are doubtful; see the notes after them.", "structure": {"cell": {"a": 4.09, "c": 19.961}, "sites": [["Ca", "3a", 0, 0, 0], ["U", "3b", 0, 0, 0.5], ["P", "6c", 0, 0, 0.2434]], "relaxed_in": "r²SCAN", "starting_structure": "a calculated one from the Alexandria database"}, "values": {"magnetic_order": "antiferromagnetic", "kind_of_order_is_decided_in_this_method": false, "net_moment_μB_per_formula_unit": 0.0, "site_moments_μB": {"U": [1.96, -1.96], "P": [0.03, -0.03]}, "with_spin_orbit": {"sizes_of_spin_moments_μB": {"U": 1.77}}, "without_it_on_the_same_k_points": {"sizes_of_spin_moments_μB": {"U": 1.96}}, "list_of_orders": [{"order": "parallel spins", "energy_meV_per_magnetic_atom": 0}, {"order": "spins opposed in none of the U–U pairs at 4.04 Å, none at 7.00 Å and all at 7.15 Å", "energy_meV_per_magnetic_atom": 4.7}, {"order": "spins opposed in 2/3 of the U–U pairs at 4.04 Å, 1/3 at 7.00 Å and 1/3 at 7.15 Å", "energy_meV_per_magnetic_atom": 9.2}, {"order": "the ground state's order (spins opposed in 2/3 of the U–U pairs at 4.04 Å, 2/3 at 7.00 Å and 1/3 at 7.15 Å)", "energy_meV_per_magnetic_atom": 10.5}]}, "ground_state": {"method": "r²SCAN", "program": "dft", "energy_above_hull_meV_per_atom": 0}, "notes_on_the_results": {"notes": ["By their coarse meshes of k-points, the list's energies can be several meV off.", "The magnetic order is undecided, since the lowest states are too close to rank with confidence. One of them has a net moment of 2.0 μB per formula unit, and the values are for another. Spins are opposed in 2/3 of the U–U pairs at 4.09 Å. The spins form alternating (101) layers, 3.5 Å apart.", "This is the lowest state found from eight collinear starts. The list's distances and energies, per U, are from rougher runs with fewer k-points, on the structure relaxed from parallel spins. With the two compared states relaxed and with the full k-points, this state lies 3.3 meV per U below parallel spins. The list leaves out further states, from +12.3 up.", "This order ends lower than in the list, after a relaxation that strains the crystal by up to 1.6%."]}}